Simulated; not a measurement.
{"subject": "Diffusion of N along the coincidence interface of Cu(111) with Al-terminated α-Al2O3(0001)", "series": ["Solutes and the host's own atoms diffusing along the coincidence interface of Cu(111) with Al-terminated α-Al2O3(0001), in which the moving element changes", "Diffusion of N along interfaces of Cu (fcc), in which the liner or cap changes"], "method": "Plane-wave PAW r²SCAN, at a cutoff of 540 eV, with no spin–orbit coupling, zero-point energy, tunnelling or entropy. The periodic cell has 175 sites and one defect, 9.1 Å from its images. Its size is fixed, as are the atoms at its second interface, 15.0 Å away through the Cu and 10.1 Å on the other side. The perfect crystal's cell has 108 sites, and meshes that are about as dense. A learned potential proposed the defect's forms and the hops between them, some of several atoms at once, from 4.5 Å into the Cu, where heights are negative, to 1.0 Å beyond the interface. The guest wasn't tried on the sites of the Al2O3 or inside that, where it may lie lower. An optimiser of ours then relaxed on r²SCAN's forces the forms that might be lowest, and the forms and saddles of the lowest routes, aiming at 0.03 eV/Å, on 6 k-points and with a Gaussian smearing of 0.25 eV. Those runs had no spin. Hops in which atoms pass from site to site in a ring round the cell were left out. Each relaxed hop was traced from end to end, in steps that move no atom by more than about 1 Å, so a short one may have no points but its ends and its top. No frequencies were calculated. Each energy is a single point on 33 k-points, with a search for lower electronic states, extrapolated from a smearing of 0.15 eV. There the program solves a few k-points and interpolates to the rest, and the search's trials take a coarser mesh. The other methods are such single points on r²SCAN's deciding structures, on 33 k-points, scaled to their own volume of Cu: PBEsol (510 eV, lengths × 0.9964) and RPBE (510 eV, lengths × 1.0269). Lengths, charges and moments are r²SCAN's. A route is a chain of hops that carries N on without end, at least partly along the named direction, and its migration barrier is its highest point over that defect's lowest form. Each activation energy counts from the lowest state in its own cell, so where the interface binds the mover it can have a higher one than the crystal and still carry more. An activation energy adds the cost of forming that defect from the lowest state of N in the same cell, with the host's atoms taken from or given to the perfect crystal. N was made to travel only as an interstitial.", "known_errors": "In random cases without a gap, a second search, twice as hard and on another potential, changed the easiest direction's value by 0.03 eV on average (2% of the mean value), and by over 0.1 eV in 4 of 32, and the other direction's by 0.02 eV on average (1% of the mean value), and by over 0.1 eV in 3 of 32. In tests, mostly of metals' grain boundaries, a new search in a cell of about twice the area changed the easiest direction's value by 0.15 eV on average (8% of the mean value), and by over 0.1 eV in 7 of 12, and the other direction's by 0.13 eV on average (6% of the mean value), and by over 0.1 eV in 3 of 11. One ordered boundary or interface at 0 K isn't a real one, which is more disordered and has many routes.", "lab_check": "This sort missed its lab check, of activation energies along wires' interfaces. Differences between liners or caps were off by 0.39 eV, or 128% of their measured size. Real liners and caps are often amorphous, and ours are crystals.", "clean_interface": {"method": "r²SCAN", "surface_cells_of_wire_and_partner": [13, 4], "angle_between_their_shortest_lattice_vectors_deg": 13.9, "wire_strain_percent": 0, "partner_principal_strains_percent": [-4.2, -4.2], "wire_thickness_A": 15.0, "partner_thickness_A": 10.1, "wire_atoms_in_a_full_layer": 13, "wire_atoms_added_at_the_interface": 4, "wires_outer_layers": [{"atoms": 4, "spacing_from_the_partners_first_layer_A": 0.79}, {"atoms": 13, "spacing_from_the_partners_first_layer_A": 2.64}], "pairs_across_the_interface": {"Cu-Al": {"shortest_A": 2.63, "within_3.04_A": {"pairs_per_nm2": 30.6, "mean_A": 2.77}}, "Cu-O": {"shortest_A": 2.0, "within_2.38_A": {"pairs_per_nm2": 16.7, "mean_A": 2.08}}}, "work_of_parting_one_layer_within_the_wire_J_m2": 2.94, "found_by": "learned potentials' searches over translations and the number of the wire's atoms, with the lowest forms relaxed in r²SCAN. The orientation and termination were chosen, and the interface was kept sharp."}, "in_the_perfect_crystal": [{"defect": "N on a site", "searched": {"PET-MAD": {"starts": 5, "forms": 1}, "r²SCAN": {"forms": 1}}, "forms": [{"form": "A", "N": {"neighbours_A": {"Cu": [1.88, 1.89, 1.89, 1.89, 1.98]}, "next_atom_beyond_those_A": 3.03, "Voronoi_volume_A3": 9.6, "from_the_nearest_Cu_site_A": 1.63, "Bader_charge_e": -1.16}, "over_the_lowest_form_eV": {"r²SCAN": 0.0}}], "lowest_form_over_the_lowest_state_of_N_here_eV": {"r²SCAN": 0.8, "PBEsol": 0.87, "RPBE": 0.69}}, {"defect": "N as an interstitial", "searched": {"PET-MAD": {"starts": 23, "forms": 2, "paths": 8}, "r²SCAN": {"forms": 2, "paths": 1, "further_tops_looked_at": 3}}, "forms": [{"form": "A", "N": {"neighbours_A": {"Cu": [1.91, 1.91, 1.91, 1.91, 1.91, 1.92]}, "next_atom_beyond_those_A": 3.14, "Voronoi_volume_A3": 7.0, "Bader_charge_e": -1.26}, "over_the_lowest_form_eV": {"r²SCAN": 0.0}}, {"form": "B", "N": {"neighbours_A": {"Cu": [1.81, 1.81, 1.81, 1.82]}, "next_atom_beyond_those_A": 2.98, "Voronoi_volume_A3": 8.7, "Bader_charge_e": -1.09}, "over_the_lowest_form_eV": {"r²SCAN": 1.08}}], "lowest_form_over_the_lowest_state_of_N_here_eV": {"r²SCAN": 0.0, "PBEsol": 0.0, "RPBE": 0.0}, "main_hops": [{"hop": 1, "between_forms": ["A", "B"], "atoms_that_move_A": [["N", 1.55]], "N_at_the_top": {"neighbours_A": {"Cu": [1.81, 1.81, 1.81, 1.82]}, "next_atom_beyond_those_A": 2.98, "Voronoi_volume_A3": 8.7, "Bader_charge_e": -1.09}, "top": "Its higher end, as no barrier was found between the two.", "top_over_its_two_ends_eV": {"r²SCAN": [1.08, 0.0]}, "top_over_the_lowest_form_eV": {"r²SCAN": 1.08}}], "lowest_route_in_any_direction": {"hops_in_a_repeat": 2, "repeat_A": 2.53, "highest_hop": 1, "migration_barrier_eV": {"r²SCAN": 1.08, "PBEsol": 1.08, "RPBE": 0.86}}}], "at_the_interface": [{"defect": "N on a site", "searched": {"PET-MAD": {"starts": 28, "forms": 14}, "r²SCAN": {"forms": 1}}, "forms": [{"form": "A", "N": {"height_A": -0.5, "neighbours_A": {"Cu": [1.89, 1.9, 1.92, 2.03], "Al": [1.89]}, "next_atom_beyond_those_A": 2.71, "Voronoi_volume_A3": 9.3, "from_the_nearest_Cu_site_A": 1.66, "Bader_charge_e": -1.46}, "over_the_lowest_form_eV": {"r²SCAN": 0.0}}], "lowest_form_over_the_lowest_state_of_N_here_eV": {"r²SCAN": 0.12, "PBEsol": 0.04, "RPBE": 0.07}}, {"defect": "N as an interstitial", "searched": {"PET-MAD": {"starts": 97, "forms": 18, "paths": 119}, "r²SCAN": {"forms": 5, "paths": 4, "further_tops_looked_at": 3}}, "forms": [{"form": "A", "N": {"height_A": -0.54, "neighbours_A": {"Al": [1.82], "Cu": [1.87, 1.87, 1.87]}, "next_atom_beyond_those_A": 2.79, "Voronoi_volume_A3": 9.6, "Bader_charge_e": -1.48}, "over_the_lowest_form_eV": {"r²SCAN": 0.0}}, {"form": "B", "N": {"height_A": -0.51, "neighbours_A": {"Cu": [1.87, 1.89, 1.95, 2.0], "Al": [1.88]}, "next_atom_beyond_those_A": 2.61, "Voronoi_volume_A3": 9.3, "Bader_charge_e": -1.48}, "over_the_lowest_form_eV": {"r²SCAN": 0.05}}, {"form": "C", "N": {"height_A": -0.57, "neighbours_A": {"Al": [1.84], "Cu": [1.86, 1.89, 1.89]}, "next_atom_beyond_those_A": 2.68, "Voronoi_volume_A3": 10.1, "Bader_charge_e": -1.45}, "over_the_lowest_form_eV": {"r²SCAN": 0.06}}, {"form": "D", "N": {"height_A": -0.49, "neighbours_A": {"Cu": [1.89, 1.9, 1.96, 2.01], "Al": [1.89]}, "next_atom_beyond_those_A": 2.72, "Voronoi_volume_A3": 9.1, "Bader_charge_e": -1.48}, "over_the_lowest_form_eV": {"r²SCAN": 0.06}}, {"form": "E", "N": {"height_A": -0.48, "neighbours_A": {"Cu": [1.87, 1.9, 1.94, 2.01], "Al": [1.89]}, "next_atom_beyond_those_A": 2.65, "Voronoi_volume_A3": 9.2, "Bader_charge_e": -1.48}, "over_the_lowest_form_eV": {"r²SCAN": 0.13}}], "lowest_form_over_the_lowest_state_of_N_here_eV": {"r²SCAN": 0.0, "PBEsol": 0.0, "RPBE": 0.0}, "main_hops": [{"hop": 1, "between_forms": ["D", "C"], "atoms_that_move_A": [["N", 0.95]], "N_at_the_top": {"height_A": -0.55, "neighbours_A": {"Al": [1.87], "Cu": [1.88, 1.88, 2.11, 2.23, 2.3]}, "next_atom_beyond_those_A": 2.7, "Voronoi_volume_A3": 9.2, "Bader_charge_e": -1.5}, "top_over_its_two_ends_eV": {"r²SCAN": [0.1, 0.1]}, "top_over_the_lowest_form_eV": {"r²SCAN": 0.16}}, {"hop": 2, "between_forms": ["A", "E"], "atoms_that_move_A": [["N", 1.02]], "N_at_the_top": {"height_A": -0.46, "neighbours_A": {"Cu": [1.84, 1.86, 1.95], "Al": [1.86]}, "next_atom_beyond_those_A": 2.38, "Voronoi_volume_A3": 9.5, "Bader_charge_e": -1.48}, "top_over_its_two_ends_eV": {"r²SCAN": [0.21, 0.08]}, "top_over_the_lowest_form_eV": {"r²SCAN": 0.21}}, {"hop": 3, "between_forms": ["D", "D"], "atoms_that_move_A": [["N", 3.25]], "N_at_the_top": {"height_A": -0.77, "neighbours_A": {"Cu": [1.83, 1.83, 1.83, 1.9]}, "next_atom_beyond_those_A": 2.75, "Voronoi_volume_A3": 9.7, "Bader_charge_e": -1.15}, "top_over_its_two_ends_eV": {"r²SCAN": [1.32, 1.32]}, "top_over_the_lowest_form_eV": {"r²SCAN": 1.38}}, {"hop": 4, "between_forms": ["C", "E"], "atoms_that_move_A": [["N", 3.14]], "N_at_the_top": {"height_A": -0.65, "neighbours_A": {"Cu": [1.85, 1.87, 1.89, 1.89]}, "next_atom_beyond_those_A": 2.65, "Voronoi_volume_A3": 10.0, "Bader_charge_e": -1.13}, "top_over_its_two_ends_eV": {"r²SCAN": [1.47, 1.39]}, "top_over_the_lowest_form_eV": {"r²SCAN": 1.52}}], "lowest_route_along_[-101]": {"hops_in_a_repeat": 7, "repeat_A": {"[-101]": 6.32, "[1-21]": 6.57}, "highest_hop": 4, "migration_barrier_eV": {"r²SCAN": 1.52, "PBEsol": 1.25, "RPBE": 1.49}}, "lowest_route_along_[1-21]": {"hops_in_a_repeat": 7, "repeat_A": {"[-101]": 6.32, "[1-21]": 6.57}, "highest_hop": 4, "migration_barrier_eV": {"r²SCAN": 1.52, "PBEsol": 1.25, "RPBE": 1.49}}}], "result": {"in the perfect crystal": {"carried_in_r²SCAN_by": "N as an interstitial", "activation_energy_eV": {"r²SCAN": 1.08, "PBEsol": 1.08, "RPBE": 0.86}}, "along [-101]": {"carried_in_r²SCAN_by": "N as an interstitial", "activation_energy_eV": {"r²SCAN": 1.52, "PBEsol": 1.25, "RPBE": 1.49}}, "along [1-21]": {"carried_in_r²SCAN_by": "N as an interstitial", "activation_energy_eV": {"r²SCAN": 1.52, "PBEsol": 1.25, "RPBE": 1.49}}, "segregation_energy_eV_negative_if_bound": {"r²SCAN": -1.62, "PBEsol": -1.36, "RPBE": -1.66}, "easiest_top_over_the_lowest_state_in_the_perfect_crystal_eV": {"r²SCAN": -0.1, "PBEsol": -0.12, "RPBE": -0.17}, "easiest_direction_less_the_perfect_crystal_eV": {"r²SCAN": 0.44, "PBEsol": 0.17, "RPBE": 0.63}, "agreement": "The methods agree on the sign. In r²SCAN, PBEsol and RPBE the activation energy is higher along the interface. They span 0.46 eV, or 73% of the largest.", "with_the_segregation_energy_counted": {"about": "That difference plus the segregation energy is the change in the activation energy of the flux of N, while it's dilute and in equilibrium with the perfect crystal. A strongly bound one soon fills its sites, and then gains less.", "easiest_direction_less_the_perfect_crystal_eV": {"r²SCAN": -1.18, "PBEsol": -1.2, "RPBE": -1.04}, "agreement": "The methods agree on the sign. In r²SCAN, PBEsol and RPBE that flux has a lower activation energy along the interface. They span 0.16 eV, or 13% of the largest."}, "log10_rates": {"about": "The common logarithm of (kT/h) exp(−E/kT), per second, with that activation energy as E. The prefactor is assumed, and entropies and correlation are left out, so it may be off by a few powers of ten.", "at_100_C": {"easiest direction": {"r²SCAN": -7.6, "PBEsol": -4.0, "RPBE": -7.2, "spread": 3.6}, "perfect crystal": {"r²SCAN": -1.7, "PBEsol": -1.7, "RPBE": 1.3, "spread": 3.0}}, "at_400_C": {"easiest direction": {"r²SCAN": 1.8, "PBEsol": 3.8, "RPBE": 2.0, "spread": 2.0}, "perfect crystal": {"r²SCAN": 5.1, "PBEsol": 5.1, "RPBE": 6.7, "spread": 1.6}}}}, "structures": {"of": "N as an interstitial, at the interface, relaxed in r²SCAN", "cell_A": [[8.8491, 2.1896, 0.0], [-6.3208, 6.5688, 0.0], [0.0, 0.0, 25.072]], "interface_at_z_A": 12.54, "symbols": "Cu Cu Cu Cu Cu Cu Cu Cu Cu Cu Cu Cu Cu O O O O O O O O O O O O Al Al Al Al Cu Cu Cu Cu Cu Cu Cu Cu Cu Cu Cu Cu Cu Cu Cu Cu Cu Cu Cu Cu Cu Cu Cu Cu Cu Cu Cu Cu Cu Cu Cu Cu Cu Cu Cu Cu Cu Cu Cu Cu Cu Cu Cu Cu Cu Cu Cu Cu Cu Cu Cu Cu Cu Cu Cu Cu Cu Cu Cu Cu Cu Cu Cu Cu Cu Cu Cu Cu Cu Cu Cu Cu Cu Cu Cu Cu Cu Cu Al Al Al Al O O O O O O O O O O O O Al Al Al Al Al Al Al Al O O O O O O O O O O O O Al Al Al Al Al Al Al Al O O O O O O O O O O O O Al Al Al Al Al Al Al Al Cu Cu Cu Cu N", "lowest_form_A": [[3.82, 5.11, 23.73], [2.57, 7.31, 23.79], [7.57, 2.88, 23.79], [-2.49, 2.88, 23.58], [-3.76, 5.08, 23.58], [1.24, 0.76, 23.79], [0.01, 2.96, 23.58], [-1.26, 5.11, 23.91], [-2.58, 7.28, 23.58], [2.52, 2.94, 23.73], [1.28, 5.16, 23.58], [-0.04, 7.29, 23.58], [5.05, 2.9, 23.73], [1.09, 8.31, 20.95], [-5.21, 5.55, 20.95], [0.33, 1.47, 20.95], [4.24, 5.03, 20.96], [-2.05, 2.28, 20.99], [-2.84, 4.76, 20.97], [-3.32, 7.21, 20.99], [-0.78, 6.64, 20.97], [4.77, 2.58, 20.96], [-0.18, 3.92, 20.97], [2.38, 3.34, 20.96], [1.58, 5.84, 20.99], [3.16, 6.22, 21.51], [6.34, 2.92, 21.51], [-1.26, 5.11, 21.52], [1.89, 1.81, 21.51], [5.07, 4.37, 0.65], [3.82, 6.57, 0.67], [-6.32, 6.57, 0.72], [-1.25, 2.21, 0.64], [-2.56, 4.34, 0.68], [-3.78, 6.54, 0.64], [1.25, 2.21, 0.67], [0.05, 4.37, 0.68], [-1.28, 6.61, 0.68], [3.78, 2.18, 0.65], [2.53, 4.39, 0.65], [1.24, 6.57, 0.64], [6.31, 2.16, 0.68], [6.33, 3.64, 2.69], [5.05, 5.82, 2.72], [-5.05, 5.83, 2.72], [0.0, 1.46, 2.72], [-1.26, 3.65, 2.7], [-2.52, 5.83, 2.7], [2.52, 1.45, 2.69], [1.28, 3.64, 2.72], [-0.01, 5.83, 2.71], [5.05, 1.47, 2.72], [3.79, 3.64, 2.7], [2.52, 5.84, 2.69], [1.25, 8.02, 2.72], [-2.53, 2.91, 4.76], [-3.79, 5.1, 4.76], [1.27, 0.72, 4.76], [-0.0, 2.92, 4.76], [-1.27, 5.1, 4.78], [-2.53, 7.29, 4.76], [2.53, 2.91, 4.76], [1.26, 5.11, 4.76], [-0.01, 7.29, 4.76], [5.05, 2.92, 4.76], [3.78, 5.1, 4.76], [2.52, 7.29, 4.76], [7.58, 2.92, 4.76], [-1.27, 2.19, 6.83], [-2.54, 4.37, 6.82], [-3.79, 6.56, 6.83], [1.27, 2.18, 6.8], [-0.0, 4.37, 6.83], [-1.26, 6.56, 6.82], [3.78, 2.18, 6.81], [2.53, 4.38, 6.81], [1.25, 6.56, 6.83], [6.32, 2.19, 6.8], [5.06, 4.37, 6.81], [3.78, 6.56, 6.8], [-6.32, 6.56, 6.81], [0.01, 1.45, 8.84], [-1.3, 3.66, 8.9], [-2.5, 5.85, 8.9], [2.53, 1.44, 8.9], [1.29, 3.64, 8.84], [-0.0, 5.79, 8.9], [5.04, 1.47, 8.84], [3.79, 3.64, 8.85], [2.52, 5.83, 8.89], [1.25, 8.03, 8.84], [6.32, 3.65, 8.9], [5.04, 5.8, 8.84], [-5.07, 5.81, 8.84], [1.36, 0.71, 10.94], [0.06, 2.97, 10.78], [-1.27, 5.09, 11.13], [-2.5, 7.3, 11.06], [2.53, 2.92, 10.93], [1.26, 5.07, 11.06], [-0.09, 7.3, 10.78], [5.04, 2.9, 10.93], [3.8, 5.09, 10.93], [2.47, 7.2, 10.94], [7.54, 3.0, 10.94], [-2.56, 2.92, 11.06], [-3.77, 5.01, 10.79], [4.45, 1.1, 13.66], [1.26, 4.35, 13.66], [-6.32, 6.57, 13.81], [5.67, 5.49, 13.66], [0.21, 5.53, 14.39], [-2.36, 6.17, 14.39], [-1.64, 3.62, 14.39], [3.37, 2.27, 14.34], [0.75, 2.84, 14.3], [-4.74, 6.9, 14.4], [-4.24, 4.5, 14.29], [2.03, 7.22, 14.4], [2.81, 4.7, 14.34], [-1.08, 1.2, 14.4], [5.19, 3.97, 14.34], [-0.3, 7.99, 14.29], [-1.26, 5.11, 15.32], [1.9, 1.84, 15.3], [3.18, 6.19, 15.3], [6.31, 2.91, 15.3], [-0.64, 2.55, 15.64], [-3.79, 5.85, 15.64], [3.79, 3.65, 15.63], [0.64, 6.92, 15.64], [6.7, 4.28, 16.57], [0.52, 1.49, 16.55], [-0.28, 4.08, 16.56], [3.56, 7.56, 16.55], [-2.64, 4.77, 16.56], [2.88, 0.81, 16.57], [2.29, 3.19, 16.54], [4.94, 2.57, 16.54], [4.15, 5.18, 16.54], [-0.86, 6.47, 16.56], [1.79, 5.85, 16.57], [7.3, 1.89, 16.55], [-6.32, 6.57, 17.46], [-3.16, 3.28, 17.47], [-1.89, 7.66, 17.47], [1.26, 4.38, 17.47], [-1.26, 5.11, 17.92], [1.9, 1.82, 17.91], [3.16, 6.2, 17.91], [6.32, 2.92, 17.91], [0.86, 3.02, 18.76], [-1.78, 3.61, 18.78], [-0.98, 1.04, 18.76], [-2.3, 6.3, 18.78], [-4.93, 6.89, 18.76], [-4.14, 4.32, 18.76], [5.28, 4.11, 18.77], [2.65, 4.7, 18.77], [3.45, 2.13, 18.77], [2.12, 7.39, 18.76], [-0.51, 7.99, 18.76], [0.29, 5.41, 18.78], [-0.63, 2.55, 19.8], [-3.79, 5.84, 19.8], [3.79, 3.65, 19.81], [0.64, 6.93, 19.8], [-6.32, 6.57, 20.02], [5.68, 5.48, 20.04], [4.43, 1.1, 20.04], [1.27, 4.37, 20.04], [0.78, 6.74, 12.83], [3.79, 3.65, 12.85], [-3.69, 6.05, 12.83], [-0.87, 2.53, 12.83], [-0.0, -0.01, 11.99]], "top_of_the_easiest_route_A": [[3.82, 5.11, 23.73], [2.57, 7.31, 23.79], [7.57, 2.88, 23.79], [-2.49, 2.88, 23.58], [-3.76, 5.08, 23.58], [1.24, 0.76, 23.79], [0.01, 2.96, 23.58], [-1.26, 5.11, 23.91], [-2.58, 7.28, 23.58], [2.52, 2.94, 23.73], [1.28, 5.16, 23.58], [-0.04, 7.29, 23.58], [5.05, 2.9, 23.73], [1.09, 8.31, 20.95], [-5.21, 5.55, 20.95], [0.33, 1.47, 20.95], [4.24, 5.03, 20.96], [-2.05, 2.28, 20.99], [-2.84, 4.76, 20.97], [-3.32, 7.21, 20.99], [-0.78, 6.64, 20.97], [4.77, 2.58, 20.96], [-0.18, 3.92, 20.97], [2.38, 3.34, 20.96], [1.58, 5.84, 20.99], [3.16, 6.22, 21.51], [6.34, 2.92, 21.51], [-1.26, 5.11, 21.52], [1.89, 1.81, 21.51], [5.08, 4.33, 0.66], [3.83, 6.54, 0.68], [-6.31, 6.54, 0.72], [-1.24, 2.18, 0.64], [-2.55, 4.3, 0.68], [-3.77, 6.51, 0.64], [1.26, 2.17, 0.68], [0.06, 4.34, 0.67], [-1.27, 6.58, 0.68], [3.79, 2.15, 0.65], [2.54, 4.36, 0.66], [1.25, 6.53, 0.64], [6.32, 2.13, 0.68], [6.35, 3.58, 2.7], [5.07, 5.76, 2.73], [-5.03, 5.77, 2.73], [0.02, 1.39, 2.72], [-1.24, 3.58, 2.71], [-2.51, 5.76, 2.71], [2.54, 1.38, 2.7], [1.29, 3.58, 2.73], [0.01, 5.77, 2.7], [5.06, 1.4, 2.73], [3.81, 3.58, 2.7], [2.54, 5.78, 2.7], [1.28, 7.95, 2.72], [-2.5, 2.82, 4.77], [-3.76, 5.01, 4.78], [1.3, 0.62, 4.78], [0.02, 2.81, 4.76], [-1.24, 5.01, 4.77], [-2.51, 7.2, 4.77], [2.55, 2.82, 4.77], [1.29, 5.01, 4.76], [0.02, 7.2, 4.76], [5.08, 2.83, 4.77], [3.82, 5.01, 4.77], [2.55, 7.2, 4.78], [7.61, 2.82, 4.78], [-1.23, 2.04, 6.84], [-2.49, 4.25, 6.83], [-3.76, 6.44, 6.86], [1.3, 2.05, 6.81], [0.03, 4.22, 6.79], [-1.24, 6.44, 6.81], [3.81, 2.07, 6.82], [2.56, 4.27, 6.83], [1.29, 6.44, 6.83], [6.35, 2.06, 6.82], [5.09, 4.25, 6.84], [3.83, 6.44, 6.83], [-6.28, 6.43, 6.83], [0.05, 1.28, 8.89], [-1.25, 3.47, 8.89], [-2.45, 5.68, 8.91], [2.55, 1.3, 8.92], [1.34, 3.5, 8.84], [0.03, 5.58, 8.8], [5.05, 1.31, 8.82], [3.84, 3.5, 8.89], [2.55, 5.71, 8.92], [1.31, 7.89, 8.86], [6.36, 3.49, 8.93], [5.1, 5.67, 8.87], [-5.02, 5.67, 8.91], [1.3, 0.54, 11.04], [0.15, 2.78, 10.78], [-1.23, 4.83, 11.07], [-2.54, 7.09, 11.01], [2.58, 2.77, 10.95], [1.33, 4.92, 11.09], [-0.06, 6.95, 10.65], [5.06, 2.7, 11.01], [3.84, 4.96, 10.91], [2.58, 7.15, 11.01], [7.74, 2.86, 11.11], [-2.52, 2.76, 11.05], [-3.74, 4.87, 10.87], [4.45, 1.14, 13.69], [1.27, 4.36, 13.65], [-6.34, 6.6, 13.66], [5.66, 5.49, 13.64], [0.21, 5.54, 14.36], [-2.38, 6.18, 14.35], [-1.65, 3.64, 14.37], [3.35, 2.3, 14.35], [0.74, 2.86, 14.32], [-4.79, 6.92, 14.37], [-4.24, 4.5, 14.31], [2.03, 7.27, 14.33], [2.81, 4.72, 14.36], [-1.09, 1.19, 14.36], [5.19, 3.98, 14.34], [-0.37, 7.98, 14.47], [-1.27, 5.12, 15.31], [1.88, 1.85, 15.3], [3.16, 6.23, 15.28], [6.31, 2.94, 15.32], [-0.65, 2.57, 15.63], [-3.8, 5.86, 15.63], [3.79, 3.67, 15.64], [0.63, 6.96, 15.66], [6.71, 4.3, 16.56], [0.51, 1.5, 16.55], [-0.29, 4.1, 16.55], [3.55, 7.58, 16.54], [-2.65, 4.78, 16.55], [2.88, 0.82, 16.55], [2.28, 3.2, 16.55], [4.93, 2.6, 16.57], [4.14, 5.21, 16.54], [-0.87, 6.47, 16.57], [1.78, 5.88, 16.55], [7.3, 1.92, 16.57], [-6.32, 6.58, 17.46], [-3.16, 3.3, 17.47], [-1.9, 7.68, 17.47], [1.26, 4.39, 17.46], [-1.27, 5.12, 17.92], [1.9, 1.84, 17.91], [3.16, 6.21, 17.9], [6.32, 2.93, 17.92], [0.85, 3.02, 18.76], [-1.78, 3.62, 18.77], [-0.98, 1.05, 18.77], [-2.31, 6.31, 18.77], [-4.93, 6.9, 18.76], [-4.14, 4.33, 18.76], [5.28, 4.12, 18.77], [2.65, 4.71, 18.76], [3.45, 2.14, 18.77], [2.12, 7.4, 18.76], [-0.51, 7.99, 18.77], [0.29, 5.42, 18.77], [-0.64, 2.56, 19.8], [-3.79, 5.84, 19.8], [3.79, 3.65, 19.81], [0.64, 6.93, 19.8], [-6.32, 6.57, 20.03], [5.68, 5.48, 20.04], [4.43, 1.1, 20.04], [1.27, 4.37, 20.04], [0.6, 6.79, 12.87], [3.75, 3.64, 12.85], [-3.77, 6.04, 12.85], [-0.82, 2.6, 12.84], [0.12, 8.32, 11.88]]}, "run_times": ["search for forms and paths on the learned potential PET-MAD, 11 runs (108 to 176 atoms): 2 to 586 s each on 8 vCPUs (AMD EPYC, Intel Xeon).", "search for forms and paths on the learned potential PET-MAD (176 atoms): 2,837 s on 16 vCPUs (AMD EPYC).", "force constants on the learned potential PET-MAD, from which DFT's optimiser starts, 5 runs (175 to 176 atoms): 87 to 160 s each on 8 vCPUs (AMD EPYC).", "r²SCAN relaxations of forms, paths and saddles in the DFT code, 6 runs (175 to 176 atoms): 17 to 62 s each on one H100.", "r²SCAN single point, with a search for lower electronic states, in the DFT code, 14 runs (108 to 176 atoms): 38 to 73 s each on one H100.", "PBEsol stresses of the perfect crystal, for its lattice, in the DFT code (1 atoms): 4 s on 16 vCPUs (AMD EPYC).", "PBEsol single point, with a search for lower electronic states, in the DFT code, 7 runs (108 to 176 atoms): 24 to 33 s each on one H100.", "RPBE stresses of the perfect crystal, for its lattice, in the DFT code (1 atoms): 5 s on 16 vCPUs (AMD EPYC).", "RPBE single point, with a search for lower electronic states, in the DFT code, 7 runs (108 to 176 atoms): 25 to 49 s each on one H100.", "r²SCAN single point, with a search for lower electronic states, in the DFT code, 2 runs (108 to 175 atoms): 441 to 861 s each on 16 vCPUs (AMD EPYC).", "PBEsol single point, with a search for lower electronic states, in the DFT code, 2 runs (108 to 175 atoms): 281 to 433 s each on 16 vCPUs (AMD EPYC).", "RPBE single point, with a search for lower electronic states, in the DFT code, 2 runs (108 to 175 atoms): 298 to 489 s each on 16 vCPUs (AMD EPYC).", "r²SCAN relaxations of forms, paths and saddles in the DFT code, 5 runs (108 to 109 atoms): 284 to 2,274 s each on 8 vCPUs (AMD EPYC 9755)."]}